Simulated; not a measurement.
{"formula": "Na2VOF5", "space_group": "P1", "property": "effective masses", "method": {"name": "r²SCAN without spin–orbit coupling or phonons, as the bare bands' conductivity masses, averaged over each edge's carriers at 300 K", "program": "The DFT code and BoltzTraP2 26.3.1"}, "notes": ["A carrier's mass is the harmonic mean over directions.", "The distance to the next band is the least at one k-point, among the states within 0.1 eV of the edge.", "A density-of-states mass gives the effective density of states at 300 K, and can lie under the conductivity mass where a band isn't parabolic.", "Values are capped at 50 mₑ. A heavier mass is only rough, and the interpolation's noise can make it far too light.", "Coordinates of k are in the reciprocal axes of the conventional cell.", "The remaining notes are on the crystal's structure and ground state.", "In a chromate or an alkali metal's vanadate, the gap in r²SCAN can be too wide, as four were by 15 to 23% in our tests."], "caution": "Some of these results are doubtful; see the notes after them.", "values": {"electron_mass_mₑ": "over 50", "electron_masses_by_direction_mₑ": {"at 8° from b": "over 50", "at 27° from a": "over 50", "normal to the ab plane": "over 50"}, "electron_density_of_states_mass_mₑ": 48, "effective_density_of_conduction_states_at_300_K_per_cm3": 8.3e+21, "conduction_bottom_at": "zone-boundary point k = (0, 0, 0.5)", "distance_to_the_next_conduction_band_eV": 0.89, "hole_mass_mₑ": 27, "hole_masses_by_direction_mₑ": {"at 19° from [111]": 16, "at 5° from [01−1]": 25, "at 3° from [1−1−1]": "over 50"}, "hole_density_of_states_mass_mₑ": 21, "effective_density_of_valence_states_at_300_K_per_cm3": 2.5e+21, "valence_top_at": "Γ", "distance_to_the_next_valence_band_eV": 0.08}, "structure": {"cell": {"a": 5.455, "b": 5.549, "c": 5.69, "alpha": 104.49, "beta": 109.62, "gamma": 109.36}, "sites": [["Na", "1a", 0, 0, 0], ["Na", "1a", 0.02, 0.607, 0.432], ["V", "1a", 0.5196, 0.8109, 0.2372], ["O", "1a", 0.7391, 0.8513, 0.5312], ["F", "1a", 0.232, 0.4696, 0.161], ["F", "1a", 0.2415, 0.7682, 0.8789], ["F", "1a", 0.317, 0.9721, 0.3623], ["F", "1a", 0.6686, 0.6381, 0.0478], ["F", "1a", 0.7541, 0.1411, 0.2424]], "relaxed_in": "r²SCAN", "starting_structure": "a calculated one from the Alexandria database"}, "ground_state": {"method": "r²SCAN", "program": "dft", "energy_above_hull_meV_per_atom": 23, "magnetic_order": "none"}, "notes_on_the_results": {"notes": ["The conduction band comes within 0.02 eV of its bottom at Γ too.", "Electrons, whose edge lies at the zone-boundary point k = (0, 0, 0.5): 170 mₑ at 8° from b, 570 at 27° from a and 11000 normal to the ab plane, with a harmonic mean of 390. Their band comes within 0.02 eV of that edge at Γ, where the gap counts as direct. Their density-of-states mass, with all bands and valleys, is 47.7 mₑ. At the edge's own wavevector, the next band lies 0.95 eV higher. Among the states within 0.1 eV of the edge, that vertical distance falls to about 0.89 eV.", "Holes, whose edge lies at Γ: 16.0 mₑ at 19° from [111], 25.2 at 5° from [01−1] and 130 at 3° from [1−1−1], with a harmonic mean of 27.3. Their density-of-states mass, with all bands and valleys, is 21.2 mₑ. At the edge's own wavevector, the next band lies 0.18 eV lower. Among the states within 0.1 eV of the edge, that vertical distance falls to about 0.08 eV."], "on_the_method": {"known_error": "We have no test on bands as narrow as its electrons' and holes', whose masses depend strongly on the functional, and whose real carriers often hop as small polarons."}}, "run_times": {"this_property": ["r²SCAN single point with band energies, 4 runs (9 atoms, 80 k-points): from 10 s (bands at 299 k-points) to 22 s (bands at 320 k-points) on 16 vCPUs (Intel Xeon), summing to 62 s.", "BoltzTraP2, band interpolation and Boltzmann transport (9 atoms, 5 bands, 489 irreducible k-points): 5 s on 4 vCPUs (AMD EPYC).", "Together these used 17 vCPU-minutes."]}}